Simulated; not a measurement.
{"formula": "Fe4Pd15Sn", "space_group": "P4/mmm", "property": "Bader charges", "method": {"name": "r²SCAN, with Bader's analysis of the density", "program": "our DFT code", "known_error": "In our tests on over 100 crystals, our DFT code's and VASP's mean charges of an element differed by 0.01 e in the median, and by about 0.3 e at most, in perchlorates, where our DFT code's match a calculation with all the electrons."}, "notes": ["Sites are numbered by element in the order of the structure's list, and are given only where an element's atoms differ by 0.05 e or more.", "A Bader charge is not an oxidation state: in a salt it's usually smaller, and in an alloy it also counts how the atoms share the space.", "Our own script averages the atoms' charges, and gives any maximum of the density on a bond between two like atoms of a non-metal or metalloid to those atoms.", "Electrons between the atoms, as in an electride, count as an atom's unless the density has a maximum there.", "The values leave out spin–orbit coupling.", "The remaining notes are on the crystal's structure and ground state.", "r²SCAN puts the magnetic metals Cr, Fe and Co too low in energy beside many of their compounds, so one that has been made can seem unstable, most of all where that element is among its competing phases.", "r²SCAN can give a metal moments that are too large, or that the real one lacks, and can choose the wrong order."], "caution": "The crystal's structure or ground state is in some doubt; see the notes after the results.", "structure": {"cell": {"a": 3.898, "c": 19.37}, "sites": [["Fe", "2g", 0, 0, 0.2044], ["Fe", "2g", 0, 0, 0.4013], ["Pd", "1c", 0.5, 0.5, 0], ["Pd", "2e", 0, 0.5, 0.5], ["Pd", "2h", 0.5, 0.5, 0.2052], ["Pd", "2h", 0.5, 0.5, 0.4018], ["Pd", "4i", 0, 0.5, 0.107], ["Pd", "4i", 0, 0.5, 0.3037], ["Sn", "1a", 0, 0, 0]], "relaxed_in": "r²SCAN", "starting_structure": "a calculated one from the Alexandria database"}, "values": {"mean_charges_e": {"Fe": 0.85, "Pd": -0.28, "Sn": 0.87}, "charges_of_unlike_sites_e": {"Pd1": -0.34, "Pd2": -0.28, "Pd3": -0.27, "Pd4": -0.27, "Pd5": -0.28, "Pd6": -0.29}, "mean_basin_volumes_Å3": {"Fe": 10.9, "Pd": 15.7, "Sn": 15.3}}, "ground_state": {"method": "r²SCAN", "program": "our DFT code", "energy_above_hull_meV_per_atom": 10, "magnetic_order": "antiferromagnetic", "kind_of_order_is_decided_in_this_method": false}, "notes_on_the_results": {"notes": ["The remaining notes are on the crystal's structure and ground state.", "The magnetic order is undecided, since the lowest states are too close to rank with confidence."]}, "run_times": {"this_property": ["Our DFT code, r²SCAN single point with Bader charges (40 atoms, 392 k-points, spin-polarised): 3.7 min on 16 vCPUs (AMD EPYC)."]}}